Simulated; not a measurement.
{"formula": "Ca2FeAlPO3", "space_group": "P4/nmm", "property": "magnetic ground state among collinear orders", "method": {"name": "r²SCAN", "program": "dft", "known_error": "On oxides and halides that come out as metals without a U in our tests, it told rightly whether a magnet has a net moment or is an antiferromagnet in 25 of 44, and gave moments to 32 of 38 that have no magnetic order."}, "notes": ["The moments are spins alone, and a site's is that within a sphere whose radius is about 0.4 of its atom's shortest bond.", "In square sheets of Fe in tetrahedra, r²SCAN gives moments that are too large, and often a gap. Real crystals with such sheets are mostly metals, with smaller moments or, as in FeSe and LiFeAs, no magnetic order.", "r²SCAN can give a metal moments that are too large, or that the real one lacks, and can choose the wrong order."], "caution": "Some of these results are doubtful; see the notes after them.", "values": {"magnetic_order": "antiferromagnetic", "kind_of_order_is_decided_in_this_method": true, "net_moment_μB_per_formula_unit": 0.0, "site_moments_μB": {"Fe": [2.26, -2.26]}, "list_of_orders": [{"order": "spins opposed in half of the Fe–Fe pairs at 2.61 Å, all at 3.69 Å and all at 15.00 Å", "energy_meV_per_magnetic_atom": -297}, {"order": "the ground state's order (spins opposed in half of the Fe–Fe pairs at 2.61 Å, all at 3.69 Å and none at 15.00 Å)", "energy_meV_per_magnetic_atom": -296}, {"order": "spins opposed in half of the Fe–Fe pairs at 2.61 Å, half at 3.69 Å and all at 15.00 Å", "energy_meV_per_magnetic_atom": -193}, {"order": "spins opposed in all of the Fe–Fe pairs at 2.61 Å, none at 3.69 Å and none at 15.00 Å", "energy_meV_per_magnetic_atom": -153}, {"order": "parallel spins", "energy_meV_per_magnetic_atom": 0}]}, "structure": {"origin_choice": 2, "cell": {"a": 3.694, "c": 15}, "sites": [["Ca", "2c", 0.25, 0.25, 0.1929], ["Ca", "2c", 0.25, 0.25, 0.4169], ["Fe", "2a", 0.75, 0.25, 0], ["Al", "2c", 0.25, 0.25, 0.6869], ["P", "2c", 0.25, 0.25, 0.9121], ["O", "2c", 0.25, 0.25, 0.5673], ["O", "4f", 0.75, 0.25, 0.2919]], "relaxed_in": "r²SCAN", "starting_structure": "a calculated one from the Materials Cloud three-dimensional crystals database, as copied in the data set Massive Atomic Diversity"}, "ground_state": {"method": "r²SCAN", "program": "dft", "energy_above_hull_meV_per_atom": 0}, "notes_on_the_results": {"notes": ["By their coarse meshes of k-points, the list's energies can be several meV off.", "Spins are opposed in half of the Fe–Fe pairs at 2.61 Å and in all at 3.69 Å. The spins form alternating (110) layers, 2.6 Å apart.", "This is the lowest state found from 22 collinear starts. The list's distances and energies, per Fe, are from rougher runs with fewer k-points, on one structure close to the final one. With the two compared states relaxed and with the full k-points, this state lies 160 meV per Fe below parallel spins. The order that is lowest in the list ends 0.2 meV per Fe above this one. The list leaves out further states, from −0.1 up.", "In its magnetic order, a distortion strains the crystal by up to 0.3%, which is averaged out in the structure that is given."]}}